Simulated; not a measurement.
{"formula": "Sr2IrCuGa4", "space_group": "Amm2", "property": "orbital make-up of the electronic states", "method": {"name": "r²SCAN, with Löwdin's projections of the states", "program": "our DFT code", "known_error": "In our tests on 61 crystals, our DFT code and VASP agreed within 0.05 eV on a centre and 1 point on a share nine times in ten, but another choice of orbitals often changes a share by 10 to 60% of itself, and typically moves a centre by 0.1 eV, or by 0.3 for an early metal's d and 0.7 for a metal's p."}, "notes": ["Our DFT code projects the states on free atoms' orbitals, made orthogonal by Löwdin's method, and our own script averages over energy, so counts and shares are approximate.", "A shell's centre is the mean energy of the middle 80% of its filled states, over all its element's atoms, and its marks are the means around their 10% and 90% points. Its count includes its share of the bonds, so a formally empty shell has one too.", "Energies are from the Fermi level, and states are counted down to −12 eV, or −17 for Ga 4s and Ga 4p. A shell may have gaps between its marks, so its centre is a mean and needn't be a level. Weight in a distant band can pull a mark far out, and the centre too.", "Densities of states are of both spins, and are converged to about 5%, except beside narrow peaks and in dips. Those at the Fermi level are averaged over about 0.1 eV, so beside a steep edge they take in its tail.", "The rest of the states lies in shells that aren't named, such as most elements' outer s, or in no orbital, as between the atoms. Most metals' empty p shells aren't projected on, so their neighbours' counts and shares take in part of that weight.", "The empty d shell of Sr is projected on for the shares, and not for the counts.", "The d shell of Sr is wide enough to take in part of the neighbours' states, so its weight at the Fermi level can be too high.", "These states are calculated without spin–orbit coupling, which would split Ir 5d."], "values": {"filled_shells": {"Ir 5d": {"electrons_per_atom": 8.2, "centre_eV": -2.64, "lower_mark_eV": -4.7, "upper_mark_eV": -1.0}, "Cu 3d": {"electrons_per_atom": 9.7, "centre_eV": -3.53, "lower_mark_eV": -4.2, "upper_mark_eV": -2.8}, "Ga 4s": {"electrons_per_atom": 1.3, "centre_eV": -6.34, "lower_mark_eV": -9.1, "upper_mark_eV": -1.8}, "Ga 4p": {"electrons_per_atom": 2.4, "centre_eV": -2.84, "lower_mark_eV": -7.0, "upper_mark_eV": -0.5}}, "states_at_the_fermi_level_per_eV_per_atom": 0.45, "mean_states_per_eV_per_atom_in_ranges_from_the_fermi_level": {"−1.5 to 0 eV": 0.5, "−0.3 to 0 eV": 0.43, "0 to 0.3 eV": 0.46, "0 to 1.5 eV": 0.36}, "shares_at_the_fermi_level_percent": {"Ga 4p": 47, "Sr 4d": 23, "Ir 5d": 16, "Ga 4s": 5, "Cu 3d": 2, "the rest": 7}, "states_at_the_fermi_level_per_eV_per_atom_of_its_element": {"Sr 4d": 0.42, "Ir 5d": 0.57, "Cu 3d": 0.087, "Ga 4s": 0.047, "Ga 4p": 0.43}}, "structure": {"cell": {"a": 7.193, "b": 4.124, "c": 11.355}, "sites": [["Sr", "2a", 0, 0, 0], ["Sr", "2b", 0.5, 0, 0.1043], ["Ir", "2a", 0, 0, 0.2721], ["Cu", "2b", 0.5, 0, 0.8308], ["Ga", "4c", 0.1947, 0, 0.7266], ["Ga", "4c", 0.313, 0, 0.3825]], "relaxed_in": "r²SCAN", "starting_structure": "a calculated one from the Open Quantum Materials Database"}, "ground_state": {"method": "r²SCAN", "program": "our DFT code", "energy_above_hull_meV_per_atom": 42, "magnetic_order": "none"}, "notes_on_the_results": {"notes": ["Within 1.5 eV of the Fermi level the density of states, per eV and atom and averaged over about 0.1 eV, is highest (0.57) at the lower end of that range. Within 1.5 eV of the Fermi level it is lowest (0.29) at +1.45 eV."]}, "run_times": {"this_property": ["Our DFT code, r²SCAN single point with density of states, 2 runs (8 atoms, 405 k-points, 2,601-point k-mesh for the density of states): 52 s each on 16 vCPUs (AMD EPYC).", "Of these, the runs added for the analysis of the shells (methods run: r²SCAN) used 14 vCPU-minutes.", "Of these, the runs added for the analysis of the Fermi level (methods run: r²SCAN) used 14 vCPU-minutes.", "A calculation may also rest on runs that weren't added for it."]}}